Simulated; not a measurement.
{"formula": "Ca4LaO(BO3)3", "space_group": "Cm", "property": "point defect", "of": {"defect": "B vacancy", "site_is_one_of": [["B", "2a", 0.7412, 0, 0.3764], ["B", "4b", 0.3128, 0.1958, 0.7578]]}, "method": {"name": "HSE06 supercell at one k-point, with the atoms held where r²SCAN left them after a search in PBEsol, and corrected for its size", "program": "VASP 6.6.1, with our DFT code for the band gap and the permittivities, and pydefect 0.10.1 for the correction"}, "notes": ["Charges from +3 to −3 were calculated, in a supercell of 72 atoms whose images lie 9.8 Å apart. There, at one mean-value k-point, away from Γ, VASP relaxed 46 defect structures with PBEsol, and then, with r²SCAN, the best at each charge that the defect held. A relaxation stops, often at its first step in the second functional, once it is predicted to gain under 4 meV more in the first or 8 meV in the second, and that gain is counted. One that runs out of steps may have up to 50 meV left. The size correction (after Kumagai and Oba) uses a static permittivity of 8.8 to 14.7 by axis.", "VASP then ran HSE06 on six of the defect's structures and on the perfect cell, with the atoms held. Those are the states that were stable in r²SCAN or might become so, and the hybrid hasn't tested any other charge. The valence-band top is the perfect cell's highest level, moved by r²SCAN's step from its k-point to the true top, and the gap of 6.1 eV is HSE06's by our DFT code.", "Only the nearest neighbours are listed, so longer bonds may be left out.", "The remaining notes are on the crystal's structure and ground state.", "The gap in r²SCAN is typically 20 to 30% too narrow, by our tests."], "caution": "Some of these results are doubtful; see the notes after them.", "structure": {"cell": {"a": 8.147, "b": 16.047, "c": 3.628, "beta": 101.4}, "sites": [["Ca", "4b", 0, 0.1144, 0], ["Ca", "4b", 0.1287, 0.3186, 0.3381], ["La", "2a", 0.3532, 0, 0.6652], ["B", "2a", 0.7412, 0, 0.3764], ["B", "4b", 0.3128, 0.1958, 0.7578], ["O", "2a", 0.1734, 0, 0.0818], ["O", "2a", 0.5683, 0, 0.279], ["O", "4b", 0.1601, 0.1687, 0.5588], ["O", "4b", 0.322, 0.2707, 0.9453], ["O", "4b", 0.326, 0.4252, 0.4247], ["O", "4b", 0.4554, 0.1485, 0.7631]], "relaxed_in": "r²SCAN", "starting_structure": "a measured one from the Crystallography Open Database"}, "values": {"host_band_gap_eV": 6.06, "stable_charges": [2, 1, -1, -3], "further_charges_may_be_stable": true, "transition_levels": [{"charges": "+2/+1", "above_valence_band_eV": 0.56, "below_conduction_band_eV": 5.5}, {"charges": "+1/-1", "above_valence_band_eV": 1.97, "below_conduction_band_eV": 4.09}, {"charges": "-1/-3", "above_valence_band_eV": 2.85, "below_conduction_band_eV": 3.21}]}, "ground_state": {"method": "r²SCAN", "program": "our DFT code", "energy_above_hull_meV_per_atom": 1, "magnetic_order": "none"}, "notes_on_the_results": {"notes": ["As the Fermi level rises through the gap, the defect's charge goes from +2 to +1, then −1, then −3. (+2/+1) lies 0.56 eV above the valence-band top and 5.50 eV below the conduction-band bottom. (+1/−1) lies 1.97 eV above the valence-band top and 4.09 eV below the conduction-band bottom. It takes more than one electron at once, but there the charge 0 lies 0.10 eV higher, so near that a negative U isn't shown. (−1/−3) lies 2.85 eV above the valence-band top and 3.21 eV below the conduction-band bottom. It takes more than one electron at once (negative U), and there the charge −2 lies 0.30 eV higher.", "Counting from the valence-band top, the study from r²SCAN's energies, in the same gap, has (+2/+1) at 0.62 eV; (+1/−1) at 1.83 eV; (−1/−3) at 2.69 eV.", "At a charge of −3, its 3 nearest O (at first 1.38 Å away) move by 0.3 to 0.5 Å outwards. At a charge of −1, its 3 nearest O (at first 1.38 Å away) move by up to 0.3 Å outwards and 0.1 Å inwards, and two O have formed a bond of 1.49 Å. At a charge of +1, one O atom nearby moves 1.0 Å towards the site, and then has 2 O at 1.45 Å. At a charge of +2, with one unpaired electron and 96% of the atoms' spin on three O, one O atom nearby moves 1.1 Å, into the empty site, and then has 2 O at 1.36 Å.", "At a charge of +2, HSE06 leaves a force of 1.2 eV/Å, net of any in the perfect cell, on an atom, so that state might gain up to some tenths of an eV by relaxing.", "At a charge of +2, +1 and −1 at least one starting structure didn't settle, or rearranged the whole cell, and is left out. It didn't settle on every site, so a lower one may have been missed. At a charge of −1 or above, the vacancy's holes can bond the anions around it in many ways. So further starting structures brought those anions together, or moved one towards the empty site. The most promising new structures, if any, were also relaxed in r²SCAN, and count where it finds them clearly lower. A still lower one isn't ruled out. Much of the conduction-band bottom lies on La, whose 4f levels r²SCAN misplaces, so the defect's levels are less sure than usual.", "In the study in r²SCAN, the last hole at a charge of +2 is bound hardly more deeply, if at all, than one that traps itself in the perfect crystal, which gains 0.88 eV with its self-interaction avoided. So it may belong or pass to the host, and that charge may not be stable. HSE06 often makes so wide a gap too narrow, by a few tenths of an eV or, in the widest, by over 2 eV, so levels may lie further from one edge or both than is given, and one just inside the true gap may be missed."], "on_the_method": {"known_error": "This sort of defect wasn't checked systematically, but donors' levels deeper than 0.1 eV were 0.3 eV from measured ones on average, and anion vacancies' 0.5 eV."}}, "run_times": {"this_property": ["Our DFT code, r²SCAN single point (18 atoms, 48 k-points): 15 s on 4 vCPUs (AMD EPYC).", "Our DFT code, HSE06 single point (18 atoms, 24 k-points): 41 s on 16 vCPUs (AMD EPYC).", "Our DFT code, r²SCAN single point with band energies (18 atoms, 81 k-points, bands at 4 k-points): 18 s on 4 vCPUs (AMD EPYC).", "Our DFT code, r²SCAN DFPT Γ-point phonons, permittivity and Born charges with their ground state (18 atoms, 48 k-points, further k-points of its own for the field's response): 48 s on 16 vCPUs (AMD EPYC).", "pydefect, finite-size charge corrections, 52 runs: 2 to 4 s each on 4 vCPUs, summing to 2.1 min.", "Its runs, timed or not, include those on the perfect crystal, and the semilocal search for the defect's structures."]}}